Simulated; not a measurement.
{"formula": "HfTa2Te6", "space_group": "C2/m", "property": "band gap", "method": {"name": "HSE06, without phonons or spin–orbit coupling", "program": "dft", "known_error": "In our tests HSE06 left no gap in two magnets that are measured to have one of about 1 eV or more."}, "notes": ["The calculation keeps the crystal's symmetry, so it could miss a gap that needs orbitals or charges to order, or atoms to pair.", "Spin–orbit coupling, which is left out, can open a gap in a partly filled 4d or 5d shell.", "An atomic sphere holds only a third to three quarters of a 4d or 5d ion's spin."], "caution": "Some of these results are doubtful; see the notes after them.", "structure": {"cell": {"a": 15.1, "b": 3.779, "c": 9.521, "beta": 110.59}, "sites": [["Hf", "2a", 0, 0, 0], ["Ta", "4i", 0.3232, 0, 0.6475], ["Te", "4i", 0.031, 0, 0.3145], ["Te", "4i", 0.3131, 0, 0.3535], ["Te", "4i", 0.3533, 0, 0.9644]], "relaxed_in": "r²SCAN+rVV10", "starting_structure": "a calculated one, made by putting other elements into a structure from the Materials Project or the Crystallography Open Database and relaxing it with the learned potential PET-OMat"}, "values": {"band_gap_eV": 0.0, "sizes_of_the_largest_moments_within_atomic_spheres_μB": {"Ta": 0.44}}, "ground_state": {"method": "r²SCAN+rVV10", "program": "dft", "energy_above_hull_meV_per_atom": 41, "band_gap_eV": 0.0, "band_gap_with_spin_orbit_eV": 0.0, "magnetic_order": "ferromagnetic", "kind_of_order_is_decided_in_this_method": false}, "notes_on_the_results": {"notes": ["Neither spin has a gap at the Fermi level in HSE06.", "HSE06's run for the gap ends with other moments than the ground state's: the net moment per formula unit goes from 0.64 to 1.41 μB.", "The remaining notes are on the crystal's structure and ground state.", "The magnetic order is undecided, since the lowest states are too close to rank with confidence. DFT often gives a metal weak moments that the real one lacks, so this one's may not be real."]}, "run_times": {"this_property": ["HSE06 single point with band energies (9 atoms, 60 k-points, bands at 11 k-points, spin-polarised): 93 s on 16 vCPUs (AMD EPYC).", "PBEsol+U single point, 6 runs (9 atoms, 15 k-points, spin-polarised): 8 to 17 s each on 4 vCPUs, summing to 69 s.", "PBEsol+U search for the lowest filling of the orbitals (9 atoms, 15 k-points, spin-polarised, light settings): 40 s on 4 vCPUs (AMD EPYC 9R45).", "HSE06 single point (9 atoms, 60 k-points, spin-polarised): 61 s on 16 vCPUs (Intel Xeon).", "Together these used 48 vCPU-minutes."]}}